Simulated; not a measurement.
{"material": "P4₂/nmc HfO₂(100), distorted by relaxation, on monolayer InSe", "what": "A dielectric film's permittivity, and the inverse capacitance of its ideal interface, calculated in r²SCAN+rVV10", "check_against_measurements": "The interface capacitance from this method failed its check against measurements, so it is only an ideal, abrupt interface's and shouldn't be taken for a real device's. On six measured capacitors it did worse than guessing, being about 60 m²/F too low for two of amorphous Al₂O₃, for which sapphire stood in, and from 7 too low to 9 too high for the others. The permittivities were far better than guessing, but also missed the bars that were set beforehand: the static one through a few crystals with soft modes, and the electronic one narrowly.", "cell": {"method": "Both lattices are from r²SCAN+rVV10 in VASP, and the channel is strained to fit the film. This is the pair's smallest fit, whose faces needn't be those that would grow. The learned potential PET-MAD, with D3's dispersion, relaxed 32 placings and chose the endings and how the two lie, on a thicker channel that was then cut to one layer. r²SCAN+rVV10 in our DFT code then relaxed the stack to 0.01 eV/Å, within any symmetry that it nearly had, and with the channel's furthest plane of atoms held where that potential left it. The DFT runs have no spin. It wasn't searched for unstable modes, and nothing tests whether the two would react.", "film": {"bulk_lattice_lengths_A": [3.564, 3.564, 5.152], "atoms": 156, "thickness_between_outer_atoms_A": 21.9, "plane_at_the_interface_before_relaxing": "4 Hf and 8 O"}, "channel": {"bulk_lattice_lengths_A": [4.026, 4.026, 16.891], "atoms": 20, "thickness_between_outer_atoms_A": 5.3, "plane_at_the_interface_before_relaxing": "5 Se", "strain_in_the_plane": "+2.4% and +2.2%"}, "shortest_distance_across": "2.98 Å, from the channel's Se to the film's Hf"}, "warnings": ["The film meets the channel with a bare cut of its crystal, whose atoms lack neighbours. A real, passivated face may lie further off, and each Å of vacuum adds 11.3 m²/F.", "Some of these results are doubtful; see the notes after them."], "definitions": "The permittivity is along the film's normal. For a film of thickness t, 1/C per area is t/(ε ε₀) plus this one interface's inverse capacitance, and a capacitor's other interface adds its own. t counts from where the film would begin if all its atoms had the density of its middle, and each Å by which that plane is moved into the film adds 11.29/ε m²/F. A negative value only means that the film acts thinner than t. The added oxide thickness is the same quantity in Å of SiO₂. The channel's quantum capacitance is left out, and is a further term in series, which can be far larger. Here t counts from 1.82 Å above the channel's highest atom. Our DFT code's own output counts t from the input's dielectric_boundary, midway between the two sides, so it prints another value.", "with_relaxed_ions": {"method": "r²SCAN+rVV10, on 4×3 k-points with 0.026 eV of Fermi–Dirac smearing. A charged sheet over the film draws in 3×10¹² electrons per cm², and the values come from a straight line through the potential's change in the film. The ions relax in its field, at 0 K, with the film free along its normal and in shear but clamped in its plane. In a first attempt the gate moved an atom by 0.75 Å, so the stack was relaxed more tightly beforehand. That moved atoms up to 0.37 Å from the structure below, and for these values t counts from 1.82 Å above the highest atom under the film.", "program": "Our DFT code (PAW, 500 eV)", "known_error": "The permittivity was a median of 4% from measurements at room temperature, on 39 crystals, but four of the five measured above 30 came out 18 to 110% too high. The inverse capacitance failed its check, and in trials on about 40 stacks a thicker film, a tighter relaxation or an electrode's finer k-mesh moved it by up to 0.8 m²/F, but for one that then fell into another structure.", "warnings": ["Some of these results are doubtful; see the notes after them."], "why_null": "The film is too thin or uneven for one permittivity, which varies by 72% in its middle. The inverse capacitance's own estimated error is 1.5 m²/F.", "errors_from_the_lines_bend_and_any_leak_alone": {"permittivity": 50.0, "inverse_capacitance_m2_per_F": 1.0}, "static_permittivity": null, "inverse_interface_capacitance_m2_per_F": null, "added_oxide_thickness_A": null, "notes_on_the_results": {"warnings": ["The gate stack's results may be inaccurate because the permittivity varies by 72.5% near the middle of the film. Use a thicker film of one material.", "The structure below isn't a minimum, as a tighter relaxation moved atoms by up to 0.37 Å. The frozen values are from before that and the relaxed ones from after, so they differ by more than the ions' response.", "So high a permittivity rests on a soft mode, and is very sensitive to the lattice and the temperature."]}}, "with_frozen_ions": {"method": "r²SCAN+rVV10, on 4×3 k-points with 0.026 eV of Fermi–Dirac smearing. A charged sheet over the film draws in 3×10¹² electrons per cm², and the values come from a straight line through the potential's change in the film. The ions are frozen.", "program": "Our DFT code (PAW, 500 eV)", "known_error": "The permittivity was 5% too high on average, against 36 measured crystals. This inverse capacitance wasn't compared with measurements. A k-mesh twice as fine moved it by up to 0.3 m²/F on ten electrodes. VASP repeated it within 0.5 on five of the six stacks that had a value in both codes.", "warnings": ["Some of these results are doubtful; see the notes after them."], "errors_from_the_lines_bend_and_any_leak_alone": {"permittivity": 0.05, "inverse_capacitance_m2_per_F": 0.3}, "electronic_permittivity": 4.88, "inverse_interface_capacitance_m2_per_F": 6.6, "added_oxide_thickness_A": 2.3, "notes_on_the_results": {"warnings": ["The gate stack's results may be inaccurate because the permittivity varies by 1.0% near the middle of the film. Use a thicker film of one material.", "The structure below isn't a minimum, as a tighter relaxation moved atoms by up to 0.37 Å. The frozen values are from before that and the relaxed ones from after, so they differ by more than the ions' response."]}}, "bulk_crystal": {"method": "The dielectric response of the film's bulk crystal in r²SCAN+rVV10, along the film's normal, at 0 K and in a fixed cell", "program": "our DFT code", "known_error": "Against measurements, the electronic value was 5% too high on average (41 crystals). The static one was a median of 5% off (43), but up to 60% too high where a mode is soft, and over three times too high in rutile.", "warnings": ["Some of these results are doubtful; see the notes after them."], "pressure_at_this_lattice_GPa": 1.3, "static_permittivity": 89.9, "electronic_permittivity": 4.92, "notes_on_the_results": {"warnings": ["The static dielectric tensor may be off by 0.2% because a polar mode is soft. Rerun with .accuracy('high') and without any SCF tolerance, then compare the two tensors."]}}, "structure": {"about": "As relaxed above. The first 156 atoms are the film's.", "cell_in_the_plane_A": [[-7.128, 0.0], [-3.564, -10.305]], "symbols": "Hf O O Hf O O Hf O O Hf O O Hf O O Hf O O Hf O O Hf O O Hf O O Hf O O Hf O O Hf O O Hf O O Hf O O Hf O O Hf O O Hf O O Hf O O Hf O O Hf O O Hf O O Hf O O Hf O O Hf O O Hf O O Hf O O Hf O O Hf O O Hf O O Hf O O Hf O O Hf O O Hf O O Hf O O Hf O O Hf O O Hf O O Hf O O Hf O O Hf O O Hf O O Hf O O Hf O O Hf O O Hf O O Hf O O Hf O O Hf O O Hf O O Hf O O Hf O O Hf O O Se In In Se Se In In Se Se In In Se Se In In Se Se In In Se", "positions_A": "-7.17 -3.41 35.24; -5.39 -4.54 35.61; -5.39 -2.12 35.54; -5.38 -5.92 34.04; -7.17 -4.79 33.78; -7.17 -2.14 33.68; -7.17 -2.71 31.66; -5.38 -3.71 31.77; -5.38 -1.18 31.93; -5.38 -5.20 30.19; -7.17 -4.13 30.02; -7.17 -1.52 30.05; -7.17 -2.45 28.17; -5.38 -3.44 28.19; -5.38 -0.87 28.28; -5.38 -4.97 26.49; -7.17 -3.93 26.44; -7.17 -1.34 26.46; -7.17 -2.38 24.67; -5.38 -3.39 24.67; -5.38 -0.81 24.67; -5.38 -4.97 22.85; -7.17 -3.92 22.89; -7.17 -1.34 22.89; -7.17 -2.43 21.17; -5.39 -3.43 21.14; -5.39 -0.86 21.07; -5.38 -5.17 19.15; -7.17 -4.11 19.32; -7.17 -1.49 19.30; -7.17 -2.68 17.68; -5.38 -3.68 17.58; -5.39 -1.14 17.42; -5.39 -5.85 15.32; -7.17 -4.71 15.59; -7.17 -2.07 15.66; -7.17 -3.34 14.10; -5.42 -4.47 13.74; -5.34 -2.04 13.82; -3.60 -3.41 35.24; -1.82 -4.54 35.61; -1.82 -2.12 35.54; -8.95 -5.92 34.04; -3.60 -4.79 33.78; -3.60 -2.14 33.68; -3.60 -2.71 31.66; -1.82 -3.71 31.77; -1.82 -1.18 31.93; -1.82 -5.20 30.19; -3.60 -4.13 30.02; -3.60 -1.52 30.05; -3.60 -2.45 28.17; -1.82 -3.44 28.19; -1.82 -0.87 28.28; -1.82 -4.97 26.49; -3.60 -3.93 26.45; -3.60 -1.35 26.46; -3.60 -2.38 24.67; -1.82 -3.39 24.67; -1.82 -0.81 24.67; -1.82 -4.97 22.85; -3.60 -3.92 22.89; -3.60 -1.34 22.88; -3.60 -2.44 21.17; -1.82 -3.43 21.14; -1.82 -0.86 21.07; -1.82 -5.17 19.15; -3.60 -4.10 19.33; -3.60 -1.49 19.30; -3.60 -2.67 17.68; -1.82 -3.68 17.58; -1.81 -1.14 17.42; -8.94 -5.85 15.32; -3.60 -4.72 15.54; -3.60 -2.08 15.68; -3.60 -3.32 14.09; -1.78 -4.47 13.74; -1.86 -2.04 13.81; -7.17 -8.56 35.24; -5.39 -9.69 35.61; -5.38 -7.27 35.54; -1.82 -0.77 34.04; -7.17 -9.94 33.78; -7.17 -7.29 33.68; -7.17 -7.86 31.66; -5.38 -8.87 31.77; -5.38 -6.34 31.93; -1.82 -0.05 30.20; -7.17 -9.29 30.02; -7.17 -6.67 30.04; -7.17 -7.60 28.16; -5.38 -8.59 28.19; -5.38 -6.03 28.27; -1.82 0.18 26.50; -7.17 -9.08 26.44; -7.17 -6.50 26.45; -7.17 -7.53 24.66; -5.38 -8.54 24.67; -5.39 -5.97 24.67; -1.82 0.18 22.85; -7.17 -9.08 22.89; -7.17 -6.49 22.88; -7.17 -7.59 21.16; -5.38 -8.59 21.14; -5.38 -6.02 21.07; -1.82 -0.01 19.16; -7.17 -9.25 19.33; -7.17 -6.64 19.30; -7.17 -7.83 17.68; -5.39 -8.83 17.58; -5.38 -6.29 17.41; -1.82 -0.70 15.33; -7.17 -9.87 15.57; -7.17 -7.23 15.67; -7.17 -8.49 14.11; -5.37 -9.62 13.76; -5.41 -7.19 13.81; -3.60 -8.56 35.24; -8.95 -9.69 35.61; -8.95 -7.27 35.54; -5.38 -0.77 34.04; -3.60 -9.94 33.78; -3.60 -7.29 33.68; -3.60 -7.86 31.66; -8.95 -8.87 31.77; -8.95 -6.34 31.93; -5.38 -0.05 30.20; -3.60 -9.29 30.02; -3.60 -6.67 30.04; -3.60 -7.60 28.16; -8.95 -8.59 28.19; -8.95 -6.03 28.27; -5.38 0.18 26.50; -3.60 -9.08 26.44; -3.60 -6.50 26.45; -3.60 -7.53 24.66; -8.95 -8.54 24.67; -8.95 -5.97 24.67; -5.38 0.19 22.85; -3.60 -9.08 22.89; -3.60 -6.49 22.88; -3.60 -7.59 21.16; -8.95 -8.59 21.14; -8.95 -6.02 21.07; -5.39 -0.01 19.16; -3.60 -9.26 19.32; -3.60 -6.65 19.29; -3.60 -7.83 17.67; -8.95 -8.83 17.58; -8.95 -6.29 17.41; -5.38 -0.70 15.34; -3.60 -9.87 15.58; -3.60 -7.22 15.66; -3.60 -8.49 14.09; -8.96 -9.63 13.76; -8.92 -7.19 13.80; -3.58 -8.13 6.00; -2.39 -6.07 7.24; -2.30 -6.05 10.06; -3.58 -8.15 11.13; -7.14 -10.19 6.00; -5.96 -8.13 7.20; -5.98 -8.11 9.97; -7.12 -10.17 11.22; -3.58 -4.01 6.00; -2.39 -1.94 7.21; -2.34 -1.90 9.99; -3.58 -3.95 11.13; -7.14 -1.95 6.00; -9.52 -10.20 7.22; -9.46 -10.24 10.02; -7.13 -2.00 11.20; -7.14 -6.07 6.00; -5.96 -4.01 7.20; -5.97 -4.05 9.98; -7.11 -6.07 11.27"}, "notes_on_the_results": {"warnings": ["In the film's middle, bonds have changed by 0.06 Å rms and the spacing by +0.4%. So it is no longer quite the named crystal."]}, "run_times": ["structure search with the learned potential PET-MAD and D3 (196 atoms): 466 s on 16 vCPUs (AMD EPYC).", "r²SCAN+rVV10 relaxation of the stack in our DFT code (176 atoms): 685 s on 32 vCPUs (AMD EPYC).", "r²SCAN+rVV10 gating of the stack with frozen ions in our DFT code (176 atoms): 1,094 s on 32 vCPUs (AMD EPYC).", "r²SCAN+rVV10 gating of the stack with relaxed ions in our DFT code, 2 runs (176 atoms): 8,026 to 8,290 s each on 60 vCPUs (Intel Xeon).", "r²SCAN+rVV10 dielectric response of the bulk crystal in our DFT code (6 atoms): 34 s on 16 vCPUs (AMD EPYC)."]}